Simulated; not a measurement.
{"capacitor": "A film of tetragonal (P4mm) BaTiO₃ (001), 17 cation planes thick, ending in TiO₂, at the polar bulk's lattice, between Pt(001) electrodes, with Hf in place of all the outermost cations at the top face", "model": "It's a periodic stack at 0 K, which starts as one domain with abrupt, coherent interfaces, though the search may move their outermost anions. One slab of the electrode joins the film's top to the next image's bottom, which shorts the capacitor. The cell's area is 15.7 Å², each plane has 1 of the film's cations, and the electrodes are strained onto it. All but three planes at each face of the film move sideways as one, so in its middle the octahedra can't tilt, nor the film polarise in its plane. Each electrode is centred on the fourfold axis of a simple perovskite's cell, and the stack is held to whatever symmetry it has.", "method": "Plane-wave PAW DFT in VASP 6.6.1 at 520 eV, with 6 irreducible k-points, Gaussian smearing of 0.15 eV and no spin. For each face the learned potential PET-MAD proposed structures, from the registries that keep a simple perovskite's fourfold axis, at one orientation of the electrode. The whole stack's atoms and its third cell vector were then relaxed in r²SCAN+rVV10, with PET-MAD proposing the steps. Every other method is a single point on that structure. A barrier is the distance from the Fermi level to the film's band edge, extrapolated to its outermost cations along the straight line of the electrostatic potential at its middle's atoms, whose slope is the field. In a polar (001) fluorite that line is fitted with a tail from each face, which falls to 31% a plane, so its field is the one that the middle would have without the faces' distortions. r²SCAN+rVV10's edges are those of a crystal that repeats the film's middle, on a Γ-centred mesh and without spin–orbit coupling. Each other method's edges are those, moved by its difference from r²SCAN+rVV10 in the bulk. r²SCAN+rVV10, PBEsol, LDA and RPBE, whose gaps are too small, are each self-consistent in the whole stack, as is TASK, whose gap is wider. The values with HSE06's edges keep r²SCAN+rVV10's potential and Fermi level in the stack. The polarisation is the Berry phase of the crystal that repeats the middle, and the displacement field adds the electrons' response to the film's field, by PBEsol's optical permittivity. A layer's offset is null where it lacks a fifth or more of the bulk's anions. A contact is a pair within 1.2 times the sum of its covalent radii, and isn't a bond where anions lie between two metals.", "known_errors": "These ideal interfaces miss our marks against measured ones, which are rough, oxidised and full of defects. Our 52 barriers with HSE06's edges are a mean of 0.6 eV (28%) off, counting three that we couldn't calculate as wholly wrong, and their changes between electrodes 0.47 eV (94%), with 71% of signs right. In GaN the Fermi level always came out too near the valence band, by up to 1.2 eV. In our own tests, HSE06 in the whole stack differed from its edges alone by a mean of 0.15 eV, and by up to 0.7 (25%). An electrode twice as thick moved two stacks' barriers by up to 0.07 eV (3%), and Quantum ESPRESSO matched VASP's PBEsol barriers to a mean of 0.01 eV (under 1%). The barriers' changes on switching also miss our mark. Eight are a mean of 0.7 eV (130%) from measured ones, which is worse than guessing no change. SrRuO₃'s screening length on BaTiO₃ is 2.1 and 3.4 times two measured ones. An electrode twice as thick moved two stacks' changes by 0.05 eV (14 and 10%). These energies have no measured values to be checked against. Faces of nearly the same energy can have very different barriers, and the search can miss a lower one. Between HfO₂, Hf₀.₅Zr₀.₅O₂ and ZrO₂ on one electrode, beyond the usual shift between those films, 30% of the barriers differed by over 0.25 eV (14% of their mean), and the worst by 2.5 eV, which can reverse the change on switching. So such a difference may come from the face that was found, and not from the film or electrode.", "numerical_checks": {"polarised_upwards": "The relaxation took 5 DFT points, and left a largest force of 0.016 eV/Å. A single point with spin ended with moments of up to 0.27 µB, on Pt, and an energy 0.014 eV a cell lower. A finer k-mesh moves PBEsol's barriers by up to 0.028 eV (1.6% of its gap), and the voltage across the film from 0.165 to 0.196 V (by 19%). Spin moves r²SCAN+rVV10's barriers by up to 0.010 eV (0.4% of its gap), and the voltage across the film from 0.270 to 0.254 V (by 6%).", "polarised_downwards": "The relaxation took 9 DFT points, and left a largest force of 0.018 eV/Å. A single point with spin ended with moments of up to 0.26 µB, on Pt, and an energy 0.014 eV a cell lower. A finer k-mesh moves PBEsol's barriers by up to 0.031 eV (1.7% of its gap), and the voltage across the film from 0.105 to 0.136 V (by 29%). Spin moves r²SCAN+rVV10's barriers by up to 0.013 eV (0.6% of its gap), and the voltage across the film from 0.204 to 0.179 V (by 12%)."}, "doubts": ["Some of these results are doubtful; see the notes after them."], "the_film's_bulk": {"lattice": "stress-free", "atoms_in_its_cell": 5, "that_cell's_r²SCAN+rVV10_edges_A": [3.965, 3.965, 4.061], "angles_deg": [90.0, 90.0, 90.0], "gaps_eV": {"r²SCAN+rVV10": 2.23, "PBEsol": 1.83, "LDA": 1.78, "RPBE": 1.91, "TASK": 2.62, "HSE06": 3.33}, "the_polar_phase's_r²SCAN+rVV10_polarisation_across_the_film_uC_per_cm2": 34.4, "its_PBEsol_optical_permittivity": 5.65}, "the_electrodes": {"crystal": "fcc Pt", "face": "Pt(001)", "r²SCAN+rVV10_bulk_a_b_c_A": [3.935, 3.935, 3.935], "principal_strains_to_fit_the_film_percent": [0.8, 0.8], "atomic_planes": 5, "atoms_in_its_first_plane": {"Pt": 2}}, "what_the_change_does": {"about": "These are against the same capacitor with no change. The changed face was searched afresh, so they include any change in its reconstruction or registry, which can outweigh a small change's own effect.", "without_the_change": "It stays polar, with 76% of the bulk's polarisation across its middle.", "polarised_upwards": {"outcome": "It stays polar, with 104% of the bulk's polarisation across its middle.", "shift_of_the_top's_electron_barrier_eV": {"the_methods_agree_in_sign": "yes"}}, "polarised_downwards": {"outcome": "Its polarisation reversed.", "shift_of_the_top's_electron_barrier_eV": {"r²SCAN+rVV10": 0.28, "PBEsol": 0.15, "LDA": 0.12, "RPBE": 0.17, "TASK": 0.34, "the_methods_agree_in_sign": "yes"}}}, "polarised_upwards": {"outcome": "It stays polar, with 104% of the bulk's polarisation across its middle.", "between_the_outermost_cation_planes_A": 32.64, "barriers_at_the_bottom_and_top_eV": {"HSE06's edges on r²SCAN+rVV10's line-up": {"for_electrons": [0.75, 1.02], "for_holes": [2.59, 2.32]}, "r²SCAN+rVV10": {"for_electrons": [0.36, 0.63], "for_holes": [1.87, 1.6]}, "PBEsol": {"for_electrons": [0.24, 0.41], "for_holes": [1.58, 1.42]}, "LDA": {"for_electrons": [0.22, 0.36], "for_holes": [1.56, 1.42]}, "RPBE": {"for_electrons": [0.28, 0.45], "for_holes": [1.63, 1.46]}, "TASK": {"for_electrons": [0.5, 0.82], "for_holes": [2.13, 1.81]}, "PBEsol_on_a_finer_k-mesh": {"for_electrons": [0.24, 0.44], "for_holes": [1.59, 1.39]}, "r²SCAN+rVV10_with_spin": {"for_electrons": [0.37, 0.62], "for_holes": [1.86, 1.61]}}, "upward_field_in_the_film_MV_per_cm": {"r²SCAN+rVV10": 0.8, "PBEsol": 0.5, "LDA": 0.4, "RPBE": 0.5, "TASK": 1.0}, "r²SCAN+rVV10_in_the_middle": {"upward_polarisation_of_its_structure_at_no_field_uC_per_cm2": 35.7, "upward_displacement_field_uC_per_cm2": 36.1, "strain_across_the_film_percent": 0.1}, "r²SCAN+rVV10_cation_planes_from_the_bottom": {"height_A": [0.0, 1.99, 4.08, 6.05, 8.15, 10.11, 12.21, 14.17, 16.27, 18.24, 20.34, 22.3, 24.4, 26.37, 28.47, 30.42, 32.64], "cations'_offset_above_their_layer's_anions_A": [0.06, 0.14, 0.15, 0.13, 0.15, 0.13, 0.15, 0.13, 0.15, 0.13, 0.15, 0.13, 0.15, 0.13, 0.15, 0.11, 0.34], "that_offset_in_the_bulk_A": [0.14, 0.13, 0.14, 0.13, 0.14, 0.13, 0.14, 0.13, 0.14, 0.13, 0.14, 0.13, 0.14, 0.13, 0.14, 0.13, 0.14], "states_at_the_Fermi_level_per_eV_and_cation": [0.12, 0.0083, 0.008, 0.00018, 0.00034, 5e-06, 2e-05, 2.2e-07, 3.2e-06, 6.9e-08, 2.8e-05, 2.4e-06, 0.00044, 0.00015, 0.011, 0.013, 0.075], "cations'_mean_Bader_charge_e": [2.18, 1.57, 2.28, 1.56, 2.29, 1.56, 2.28, 1.56, 2.29, 1.56, 2.29, 1.56, 2.28, 1.56, 2.28, 1.56, 2.48]}, "r²SCAN+rVV10_interfaces": {"bottom": {"outermost_cations_to_the_electrode's_first_plane_A": 2.17, "that_plane's_buckling_A": 0.0, "outermost_non-metals'_heights_beyond_those_cations_A": {"O": [0.06, 0.06]}, "contacts_from_the_film_to_the_electrode": [{"pair": "O–Pt", "per_nm2": 12.7, "shortest_and_mean_A": [2.11, 2.11]}, {"pair": "Ti–Pt", "per_nm2": 25.4, "shortest_and_mean_A": [2.94, 2.94]}], "Bader_charge_of_the_electrode's_nearer_half_e_per_nm2": 0.53, "outermost_non-metals'_mean_Bader_charges_e": {"O": -1.14}, "search": "Of 4 structures relaxed on PET-MAD, no other was distinct and low enough to try in DFT."}, "top": {"outermost_cations_to_the_electrode's_first_plane_A": 2.16, "that_plane's_buckling_A": 0.0, "outermost_non-metals'_heights_beyond_those_cations_A": {"O": [-0.34, -0.34]}, "contacts_from_the_film_to_the_electrode": [{"pair": "Hf–Pt", "per_nm2": 25.4, "shortest_and_mean_A": [2.93, 2.93]}], "Bader_charge_of_the_electrode's_nearer_half_e_per_nm2": -1.99, "outermost_non-metals'_mean_Bader_charges_e": {"O": -1.24}, "search": "Of 4 structures relaxed on PET-MAD, no other was distinct and low enough to try in DFT."}}, "r²SCAN+rVV10_structure": {"formula": "Ti8O26Ba8Hf1Pt10", "cell_A": [[3.965, 0.0, 0.0], [0.0, 3.965, 0.0], [0.0, 0.0, 44.823]], "atoms_x_y_z_A": "Pt 0.00 0.00 -4.17; Pt 1.98 1.98 -4.16; Pt 1.98 0.00 -2.17; Pt 0.00 1.98 -2.17; O 1.98 0.00 -0.06; O 0.00 1.98 -0.06; Ti 1.98 1.98 0.00; O 1.98 1.98 1.85; Ba 0.00 0.00 1.99; O 1.98 0.00 3.94; O 0.00 1.98 3.94; Ti 1.98 1.98 4.08; O 1.98 1.98 5.91; Ba 0.00 0.00 6.05; O 1.98 0.00 8.00; O 0.00 1.98 8.00; Ti 1.98 1.98 8.15; O 1.98 1.98 9.98; Ba 0.00 0.00 10.11; O 1.98 0.00 12.06; O 0.00 1.98 12.06; Ti 1.98 1.98 12.21; O 1.98 1.98 14.04; Ba 0.00 0.00 14.17; O 1.98 0.00 16.13; O 0.00 1.98 16.13; Ti 1.98 1.98 16.27; O 1.98 1.98 18.11; Ba 0.00 0.00 18.24; O 1.98 0.00 20.19; O 0.00 1.98 20.19; Ti 1.98 1.98 20.34; O 1.98 1.98 22.17; Ba 0.00 0.00 22.30; O 1.98 0.00 24.26; O 0.00 1.98 24.26; Ti 1.98 1.98 24.40; O 1.98 1.98 26.23; Ba 0.00 0.00 26.37; O 1.98 0.00 28.32; O 3.97 1.98 28.32; Ti 1.98 1.98 28.47; O 1.98 1.98 30.31; Ba 3.97 3.97 30.42; O 1.98 0.00 32.30; O 0.00 1.98 32.30; Hf 1.98 1.98 32.64; Pt 1.98 0.00 34.80; Pt 3.97 1.98 34.80; Pt 0.00 3.97 36.78; Pt 1.98 1.98 36.79; Pt 1.98 0.00 38.72; Pt 0.00 1.98 38.72"}}, "polarised_downwards": {"outcome": "Its polarisation reversed.", "between_the_outermost_cation_planes_A": 32.65, "barriers_at_the_bottom_and_top_eV": {"HSE06's edges on r²SCAN+rVV10's line-up": {"for_electrons": [0.78, 0.98], "for_holes": [2.56, 2.35]}, "r²SCAN+rVV10": {"for_electrons": [0.39, 0.59], "for_holes": [1.84, 1.64]}, "PBEsol": {"for_electrons": [0.27, 0.37], "for_holes": [1.56, 1.45]}, "LDA": {"for_electrons": [0.25, 0.32], "for_holes": [1.53, 1.46]}, "RPBE": {"for_electrons": [0.31, 0.42], "for_holes": [1.61, 1.49]}, "TASK": {"for_electrons": [0.54, 0.78], "for_holes": [2.09, 1.85]}, "PBEsol_on_a_finer_k-mesh": {"for_electrons": [0.27, 0.41], "for_holes": [1.56, 1.42]}, "r²SCAN+rVV10_with_spin": {"for_electrons": [0.4, 0.58], "for_holes": [1.83, 1.65]}}, "upward_field_in_the_film_MV_per_cm": {"r²SCAN+rVV10": 0.6, "PBEsol": 0.3, "LDA": 0.2, "RPBE": 0.3, "TASK": 0.7}, "r²SCAN+rVV10_in_the_middle": {"upward_polarisation_of_its_structure_at_no_field_uC_per_cm2": 35.9, "upward_displacement_field_uC_per_cm2": 36.2, "strain_across_the_film_percent": 0.2}, "r²SCAN+rVV10_cation_planes_from_the_bottom": {"height_A": [0.0, 1.99, 4.08, 6.05, 8.15, 10.12, 12.22, 14.19, 16.29, 18.25, 20.36, 22.32, 24.42, 26.39, 28.49, 30.44, 32.65], "cations'_offset_above_their_layer's_anions_A": [0.06, 0.14, 0.15, 0.14, 0.15, 0.14, 0.15, 0.13, 0.15, 0.14, 0.15, 0.13, 0.15, 0.13, 0.15, 0.11, 0.34], "that_offset_in_the_bulk_A": [-0.14, -0.13, -0.14, -0.13, -0.14, -0.13, -0.14, -0.13, -0.14, -0.13, -0.14, -0.13, -0.14, -0.13, -0.14, -0.13, -0.14], "states_at_the_Fermi_level_per_eV_and_cation": [0.12, 0.0083, 0.0079, 0.00018, 0.00033, 4.9e-06, 1.9e-05, 2.1e-07, 3.1e-06, 6.9e-08, 2.8e-05, 2.4e-06, 0.00045, 0.00015, 0.011, 0.013, 0.074], "cations'_mean_Bader_charge_e": [2.19, 1.57, 2.28, 1.56, 2.29, 1.56, 2.29, 1.56, 2.28, 1.56, 2.29, 1.56, 2.28, 1.56, 2.28, 1.56, 2.47]}, "r²SCAN+rVV10_interfaces": {"bottom": {"outermost_cations_to_the_electrode's_first_plane_A": 2.17, "that_plane's_buckling_A": 0.0, "outermost_non-metals'_heights_beyond_those_cations_A": {"O": [0.06, 0.06]}, "contacts_from_the_film_to_the_electrode": [{"pair": "O–Pt", "per_nm2": 12.7, "shortest_and_mean_A": [2.11, 2.11]}, {"pair": "Ti–Pt", "per_nm2": 25.4, "shortest_and_mean_A": [2.94, 2.94]}], "Bader_charge_of_the_electrode's_nearer_half_e_per_nm2": 0.53, "outermost_non-metals'_mean_Bader_charges_e": {"O": -1.14}, "search": "Of 4 structures relaxed on PET-MAD, no other was distinct and low enough to try in DFT."}, "top": {"outermost_cations_to_the_electrode's_first_plane_A": 2.15, "that_plane's_buckling_A": 0.0, "outermost_non-metals'_heights_beyond_those_cations_A": {"O": [-0.34, -0.34]}, "contacts_from_the_film_to_the_electrode": [{"pair": "Hf–Pt", "per_nm2": 25.4, "shortest_and_mean_A": [2.93, 2.93]}], "Bader_charge_of_the_electrode's_nearer_half_e_per_nm2": -2.0, "outermost_non-metals'_mean_Bader_charges_e": {"O": -1.24}, "search": "Of 4 structures relaxed on PET-MAD, no other was distinct and low enough to try in DFT."}}, "r²SCAN+rVV10_structure": {"formula": "Hf1O26Ba8Ti8Pt10", "cell_A": [[3.965, 0.0, 0.0], [0.0, 3.965, 0.0], [0.0, 0.0, 44.829]], "atoms_x_y_z_A": "Pt 1.98 0.00 -6.10; Pt 0.00 1.98 -6.10; Pt 0.00 0.00 -4.17; Pt 1.98 1.98 -4.16; Pt 1.98 0.00 -2.17; Pt 0.00 1.98 -2.17; O 1.98 0.00 -0.06; O 0.00 1.98 -0.06; Ti 1.98 1.98 0.00; O 1.98 1.98 1.85; Ba 0.00 0.00 1.99; O 1.98 0.00 3.93; O 0.00 1.98 3.93; Ti 1.98 1.98 4.08; O 1.98 1.98 5.91; Ba 0.00 0.00 6.05; O 1.98 0.00 8.00; O 0.00 1.98 8.00; Ti 1.98 1.98 8.15; O 1.98 1.98 9.98; Ba 0.00 0.00 10.12; O 1.98 0.00 12.07; O 0.00 1.98 12.07; Ti 1.98 1.98 12.22; O 1.98 1.98 14.05; Ba 0.00 0.00 14.19; O 1.98 0.00 16.14; O 0.00 1.98 16.14; Ti 1.98 1.98 16.29; O 1.98 1.98 18.12; Ba 0.00 0.00 18.25; O 1.98 0.00 20.21; O 0.00 1.98 20.21; Ti 1.98 1.98 20.36; O 1.98 1.98 22.19; Ba 0.00 0.00 22.32; O 1.98 0.00 24.27; O 0.00 1.98 24.27; Ti 1.98 1.98 24.42; O 1.98 1.98 26.25; Ba 0.00 0.00 26.39; O 1.98 0.00 28.33; O 0.00 1.98 28.33; Ti 1.98 1.98 28.49; O 1.98 1.98 30.32; Ba 0.00 0.00 30.44; O 1.98 0.00 32.31; O 0.00 1.98 32.31; Hf 1.98 1.98 32.65; Pt 1.98 0.00 34.81; Pt 0.00 1.98 34.81; Pt 0.00 0.00 36.79; Pt 1.98 1.98 36.80"}}, "notes_on_the_results": {"doubts": ["With the film polarised upwards, in PBEsol, LDA and RPBE a band edge at a face is within 0.3 eV of the Fermi level or past it, which may pin those methods there.", "With the film polarised downwards, it didn't keep its starting state throughout. Its polarisation reversed.", "With the film polarised downwards, in PBEsol and LDA a band edge at a face is within 0.3 eV of the Fermi level or past it, which may pin those methods there.", "In the capacitor that it's compared with, in r²SCAN+rVV10 a band edge at a face is past the Fermi level, so carriers have spilled into the film and fill its middle. "]}, "run_times": ["r²SCAN+rVV10 relaxation of the film's bulk crystal in VASP (5 atoms): 494 s on 32 vCPUs (AMD EPYC).", "r²SCAN+rVV10, PBEsol, LDA, RPBE, TASK band edges of the film's bulk crystal in VASP (5 atoms): 51 s on 32 vCPUs (AMD EPYC).", "HSE06 band edges of the film's bulk crystal in VASP (5 atoms): 881 s on 32 vCPUs (AMD EPYC).", "r²SCAN+rVV10 Berry phases and PBEsol optical permittivity of the film's bulk crystal in VASP (5 atoms): 1,003 s on 32 vCPUs (AMD EPYC).", "r²SCAN+rVV10 relaxation of an electrode's bulk crystal in VASP (4 atoms): 309 s on 16 vCPUs (AMD EPYC).", "search for an interface's structure with the learned potential PET-MAD, 4 runs (28 atoms): 26 to 35 s each on 8 vCPUs (AMD EPYC, Intel Xeon).", "first relaxation of a capacitor with the learned potential PET-MAD, 3 runs (53 atoms): 15 to 20 s each on 8 vCPUs (AMD EPYC, Intel Xeon).", "r²SCAN+rVV10 relaxation of a capacitor in VASP, with steps from PET-MAD, 3 runs (53 atoms): 676 to 2,732 s each on 32 vCPUs (AMD EPYC, Intel Xeon).", "r²SCAN+rVV10 single point of a capacitor in VASP, with Bader charges by critic2, 3 runs (53 atoms): 267 to 377 s each on 32 vCPUs (AMD EPYC).", "PBEsol, LDA, RPBE single points of a capacitor in VASP, 3 runs (53 atoms): 299 to 382 s each on 32 vCPUs (AMD EPYC, Intel Xeon).", "PBEsol single point of a capacitor in VASP, 3 runs (53 atoms): 248 to 373 s each on 32 vCPUs (AMD EPYC).", "r²SCAN+rVV10 single point of a capacitor with spin in VASP, 3 runs (53 atoms): 943 to 1,603 s each on 32 vCPUs (AMD EPYC).", "TASK single point of a capacitor in VASP, 3 runs (53 atoms): 295 to 357 s each on 32 vCPUs (AMD EPYC).", "r²SCAN+rVV10 band edges and Berry phase of a crystal that repeats the film's middle in VASP, 3 runs (5 atoms): 80 to 134 s each on 32 vCPUs (AMD EPYC, Intel Xeon)."]}